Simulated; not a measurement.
{"formula": "TaIr4Al5", "space_group": "P4/mmm", "property": "optical response and colour of a metal", "method": {"name": "r²SCAN", "program": "dft", "known_error": "In our tests on 21 metals, its reflectance near 633 nm missed the measured one by 4 percentage points in the median, but by 19 to 28 in copper, TiN and AuAl₂, and in an earlier test by 38 in VN."}, "notes": ["The spectrum is that of independent particles, without local fields or spin–orbit coupling. The free electrons' damping isn't calculated, but taken as 0.1 eV. The transitions between bands are smeared by 0.1 eV, and their lifetimes, which would smooth peaks and dips, are left out.", "A reflectance is a flat surface's at normal incidence, and the colour is that of its mirror reflection in daylight. They and ε are means over polarisations. The film is free-standing and has that mean ε, and the sunlight is AM1.5G. The sphere is far smaller than the wavelength, and a value for a range is a mean over photon energy.", "The lowest plasmon is taken as the first energy at which ε₁ rises through zero with an ε₂ under 2, or under 5 if that zero is sharp. The strongest peak of energy loss can lie far higher. Over 8 eV ε₁ often grazes zero, so the plasmon can be many eV wide, and another zero could have counted. Its energy hasn't been tested against measurement."], "structure": {"cell": {"a": 2.959, "c": 16.027}, "sites": [["Ta", "1a", 0, 0, 0], ["Ir", "2g", 0, 0, 0.2155], ["Ir", "2g", 0, 0, 0.4057], ["Al", "1d", 0.5, 0.5, 0.5], ["Al", "2h", 0.5, 0.5, 0.1207], ["Al", "2h", 0.5, 0.5, 0.3099]], "relaxed_in": "r²SCAN", "starting_structure": "a guess, made by putting other elements into a known structure and scaling its cell"}, "values": {"unscreened_plasma_energy_of_free_electrons_eV": 4.04, "least_unscreened_plasma_energy_over_polarisations_eV": 3.87, "polarisation_of_plasmon_and_onset": "none, as they are those of the mean ε", "lowest_plasmon_eV": 23.11, "interband_onset_eV": null, "reflectance_percent": {"450 nm": 43, "550 nm": 51, "633 nm": 55, "650 nm": 56}, "permittivity_at_633_nm": {"ε1": -1.6, "ε2": 20}, "interband_ε2": {"0.5 eV": 52, "0.75 eV": 33, "1 eV": 26, "1.25 eV": 27, "1.5 eV": 28, "2 eV": 19, "3 eV": 13, "5 eV": 8.9}, "plasmonic_quality_−ε1/ε2_at_633_nm": 0.08, "colour_CIELAB": {"L*": 77, "a*": 1, "b*": 8, "C*": 8}, "sunlight_absorbed_by_an_opaque_piece_percent": 45, "daylight_through_a_10_nm_film_percent": 27, "width_of_hyperbolic_range_eV": 0.0, "absorption_of_a_small_sphere_in_water_um2_per_um3": {"400 to 700 nm": 16, "700 to 1350 nm": 4.8}, "mean_interband_ε2_from_800_to_2500_nm": 31}, "ground_state": {"method": "r²SCAN", "program": "dft", "energy_above_hull_meV_per_atom": 31, "magnetic_order": "none"}, "notes_on_the_results": {"notes": ["The free electrons' plasma energy is 4.04 eV (4.1 across c and 3.9 along c). The mean ε₁ first rises through zero at 0.92 eV, but with an ε₂ of 28 that is too damped to count as a plasmon. The lowest zero that is sharp, or has little loss, is the plasmon at 23.11 eV.", "Up to 8 eV, the mean ε₂ of the transitions between bands has a local peak of 53 at 0.5 eV. It is already over 1 at 0.3 eV, the lowest energy that is looked at, so no onset is given. A clear window, in which it stays under 1 just above the plasmon, is looked for only where the plasmon lies under 5 eV.", "At 633 nm, depending on the polarisation, it reflects 54% across c and 58% along c, a contrast of 4 points.", "The absorption of a small sphere of it in water has no strong, clear peak between 0.5 and 5 eV, but rises to 57 μm² per μm³ by 5 eV. The sphere's plasmon needs ε₁ near −3.5 and a small ε₂.", "From 2.08 eV to 2.80 eV, ε₁ is negative for one polarisation and positive for another, and that is the widest of several such stretches. But to count as hyperbolic it has to be larger in size than ε₂ in both, and no such range is 0.05 eV wide. Within that stretch it comes nearest at 2.54 eV, where ε is 3.2 + 13i across c and −3.0 + 12i along c."]}, "run_times": {"this_property": ["r²SCAN single point with independent-particle optics (10 atoms, 484 k-points, 242-point k-mesh for the optics, 118 bands, k·p interpolation between the k-points): 82 s on 4 vCPUs (AMD EPYC)."]}}